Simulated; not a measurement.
{"formula": "HoPtGe2", "space_group": "Immm", "property": "orbital make-up of the electronic states", "method": {"name": "r²SCAN, with Löwdin's projections of the states", "program": "our DFT code", "known_error": "In our tests on 61 crystals, our DFT code and VASP agreed within 0.05 eV on a centre and 1 point on a share nine times in ten, but another choice of orbitals often changes a share by 10 to 60% of itself, and typically moves a centre by 0.1 eV, or by 0.3 for an early metal's d and 0.7 for a metal's p."}, "notes": ["Our DFT code projects the states on free atoms' orbitals, made orthogonal by Löwdin's method, and our own script averages over energy, so counts and shares are approximate.", "A shell's centre is the mean energy of the middle 80% of its filled states, over all its element's atoms, and its marks are the means around their 10% and 90% points. Its count includes its share of the bonds, so a formally empty shell has one too.", "Energies are from the Fermi level, and states are counted down to −12 eV, or −17 for Ho 5d, Ge 4s and Ge 4p. A shell may have gaps between its marks, so its centre is a mean and needn't be a level. Weight in a distant band can pull a mark far out, and the centre too.", "Densities of states are of both spins, and are converged to about 5%, except beside narrow peaks and in dips. Those at the Fermi level are averaged over about 0.1 eV, so beside a steep edge they take in its tail.", "The rest of the states lies in shells that aren't named, such as most elements' outer s, or in no orbital, as between the atoms. Most metals' empty p shells aren't projected on, so their neighbours' counts and shares take in part of that weight.", "The d shell of Ho is wide enough to take in part of the neighbours' states, so its weight in the filled states and at the Fermi level can be too high.", "These states are calculated without spin–orbit coupling, which would split Pt 5d.", "The remaining notes are on the crystal's structure and ground state.", "Ho is calculated as trivalent, with its 4f electrons held in the core, so their moment and levels are left out. Its PAW file is pslibrary's, regenerated with an added f projector that was set by agreement with VASP.", "The ground state's values with spin–orbit coupling are our DFT code's without it, plus the changes that VASP finds in r²SCAN, since our DFT code can't add it with our PAW files that hold 4f electrons in the core."], "structure": {"cell": {"a": 4.294, "b": 8.673, "c": 16.398}, "sites": [["Ho", "4g", 0, 0.2368, 0], ["Ho", "4i", 0, 0, 0.2005], ["Pt", "8l", 0, 0.2478, 0.3522], ["Ge", "4i", 0, 0, 0.4277], ["Ge", "4j", 0.5, 0, 0.0738], ["Ge", "8l", 0, 0.3497, 0.2019]], "relaxed_in": "r²SCAN", "starting_structure": "a measured one from the Crystallography Open Database"}, "values": {"filled_shells": {"Ho 5d": {"electrons_per_atom": 2.2, "centre_eV": -3.17, "lower_mark_eV": -9.0, "upper_mark_eV": -0.6}, "Pt 5d": {"electrons_per_atom": 8.9, "centre_eV": -4.5, "lower_mark_eV": -6.3, "upper_mark_eV": -2.5}, "Ge 4s": {"electrons_per_atom": 1.4, "centre_eV": -9.32, "lower_mark_eV": -11.6, "upper_mark_eV": -3.4}, "Ge 4p": {"electrons_per_atom": 2.8, "centre_eV": -3.84, "lower_mark_eV": -7.7, "upper_mark_eV": -1.1}}, "states_at_the_fermi_level_per_eV_per_atom": 0.26, "mean_states_per_eV_per_atom_in_ranges_from_the_fermi_level": {"−1.5 to 0 eV": 0.36, "−0.3 to 0 eV": 0.26, "0 to 0.3 eV": 0.27, "0 to 1.5 eV": 0.3}, "shares_at_the_fermi_level_percent": {"Ge 4p": 36, "Ho 5d": 36, "Pt 5d": 14, "Ge 4s": 6, "the rest": 9}, "states_at_the_fermi_level_per_eV_per_atom_of_its_element": {"Ho 5d": 0.37, "Pt 5d": 0.14, "Ge 4s": 0.029, "Ge 4p": 0.19}}, "ground_state": {"method": "r²SCAN", "program": "our DFT code", "energy_above_hull_meV_per_atom": 10, "magnetic_order_without_4f_moments": "none"}, "notes_on_the_results": {"notes": ["Within 1.5 eV of the Fermi level the density of states, per eV and atom and averaged over about 0.1 eV, is highest (0.59) at −1.45 eV. Within 1.5 eV of the Fermi level it is lowest (0.22) at +0.50 eV."]}, "run_times": {"this_property": ["Our DFT code, r²SCAN single point with density of states (16 atoms, 9×9×9 k-mesh, 16×16×16 k-mesh for the density of states): 2.9 min on 16 vCPUs (AMD EPYC)."]}}